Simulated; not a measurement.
{"formula": "BP", "space_group": "F-43m", "property": "the thermal expansion, the Grüneisen parameter, and the volume and bulk modulus when warm", "method": {"name": "quasi-harmonic phonons, starting from the crystal as relaxed in r²SCAN", "program": "The DFT code; the learned potential PET-OMAD; the learned potential PET-MAD; the learned potential PET-OMat", "settings": {"functional": "r2SCAN", "axes": false}, "run_in": "r²SCAN", "by_quantity": ["bulk modulus: r²SCAN, Reuss's bound at 300 K", "Grüneisen parameter, linear thermal expansion: r²SCAN, quasi-harmonic to first order, at 300 K", "heat capacity: r²SCAN, quasi-harmonic to first order, at constant pressure, with the electrons' part, if any, at 300 K", "mean linear thermal expansion: r²SCAN, quasi-harmonic to first order"], "in_general": "Phonons at a few wavevectors are calculated with the crystal pulled and pushed, after relaxing it in the chosen functional. Grüneisen's relation gives the expansion, at the volume of 0 K. Further anharmonicity and magnetic disorder are left out. For 50 simple crystals at 300 K, PBEsol and r²SCAN were typically 5–10% off measurement, and one time in ten a quarter off (Adachi, 2009; Corruccini and Gniewek, 1961; others). The DFT code gives the forces and stresses. Our own scripts take the compliance and the phonons by finite differences, and sum over the modes. Learned potentials, on structures that they relaxed, usually guide the choice of wavevectors and swelling.", "caveats": ["Learned potentials only chose its wavevectors and screened its stability.", "This first-order formula was chosen here over the full quasi-harmonic one because it matched measured expansions better, and this crystal may have been among those compared."]}, "caution": "Some of these results are doubtful; see the notes after them.", "values": {"mean_linear_thermal_expansion_at_300_K_by_r²SCAN_in_10⁻⁶/K": 3.1, "mean_linear_thermal_expansion_from_300_to_1000_K_by_r²SCAN_in_10⁻⁶/K": 5.1, "mean_Grüneisen_parameter_at_300_K_by_r²SCAN": 0.76, "thermal_pressure_coefficient_at_300_K_by_r²SCAN_in_MPa/K": 1.56, "Reuss_bulk_modulus_at_300_K_by_r²SCAN_in_GPa": "164.5 (and 169.5 at 0 K without vibrations)", "heat_capacity_at_constant_pressure_at_300_K_by_r²SCAN_in_J/(K·mol_of_atoms)": 14.6, "volume_at_300_K_with_vibrations_by_r²SCAN_in_Å³_per_atom": "11.79 (and 11.67 without them)", "mean_linear_thermal_expansion_at_300_K_in_the_full_quasi-harmonic_approximation_by_r²SCAN_in_10⁻⁶/K": 3.2, "share_of_the_positive_part_of_the_expansion_at_300_K_that_modes_with_a_negative_Grüneisen_parameter_cancel_by_r²SCAN_in_%": 0}, "structure": {"cell": {"a": 4.537}, "sites": [["B", "4a", 0, 0, 0], ["P", "4c", 0.25, 0.25, 0.25]], "relaxed_in": "r²SCAN", "starting_structure": "a measured one from the Crystallography Open Database"}, "notes_on_the_results": {"notes": ["Thermal expansion, quasi-harmonic to first order, in the DFT code with r²SCAN. The phonons are frozen waves at 5 special wavevectors, in supercells of up to 8 atoms, with the crystal pulled and pushed by up to 0.8%. The wavevectors were chosen by the learned potentials PET-OMAD and PET-MAD, which give 3.0 and 2.9 × 10⁻⁶/K for the mean coefficient, on structures that the potentials relaxed and DFT didn't. In our tests such a set typically missed a denser one's mean coefficient by 1%, and one time in ten by 4%.", "At 300 K the mean linear coefficient is 3.1 × 10⁻⁶/K. The mean coefficient is 0.3 at 100 K, 1.7 at 200 K, 4.2 at 400 K, 4.8 at 500 K, 5.5 at 700 K, 5.9 at 1000 K and 6.1 at 1300 K, and averages 5.1 from 300 to 1000 K. The modes and the stiffness are kept as at 0 K, so a real crystal's coefficient usually rises further when hot.", "At 300 K the coefficient is the mean Grüneisen parameter, 0.76, times the heat capacity, 2.06 J/(K cm³), over three times the bulk modulus, 165.1 GPa by Reuss's bound, all at the volume that zero-point motion gives at 0 K. The first two multiply to the thermal pressure coefficient, by which the pressure rises at fixed volume: 1.56 MPa/K. The full quasi-harmonic approximation, which lets the crystal soften as it swells and here, as a simplification, takes each frequency as a straight line in the strain, gives 3.2 × 10⁻⁶/K, and in insulators tends to overshoot.", "The lowest third of the modes, at 303 cm⁻¹ on average and with 81% of their kinetic energy on P, have a Grüneisen parameter of 0.41, and add 0.8 × 10⁻⁶/K to the mean coefficient. For the middle third (570 cm⁻¹, 51% on P) those are 0.96 and 1.3, and for the highest (770 cm⁻¹, 82% on B) 1.23 and 1.0. In our test, a finer set of wavevectors typically moved such a parameter by under 0.1, but by up to 0.4, and a frequency by up to 6%. No mode at these wavevectors has a negative Grüneisen parameter.", "Zero-point motion changes the static crystal's volume by +0.87%, and warming to 300 K by a further +0.10%, which makes 11.79 Å³ per atom. That takes the bulk modulus from the static crystal's 169.5 GPa to 164.5. The heat capacity at 300 K is 14.6 J/(K·mol of atoms) at constant volume, and 14.6 at constant pressure.", "The calculated modes' frequencies follow, in cm⁻¹ at the volume of 0 K, with each one's Grüneisen parameter under an even pressure in brackets. At q = (1/4, 1/4, 1/4), which stands for 12.5% of the zone: 2 × 184 (0.19), 350 (1.13), 2 × 781 (1.12), 798 (1.05). At q = (1/2, 0, 0), which stands for 12.5% of the zone: 2 × 246 (0.42), 368 (0.94), 2 × 748 (1.23), 812 (1.04). At q = (3/4, 1/4, 1/4), which stands for 37.5% of the zone: 295 (0.09), 374 (0.55), 466 (0.89), 701 (1.28), 726 (1.36), 787 (1.22). At q = (1/2, 1/2, 0), which stands for 25.0% of the zone: 272 (0.13), 362 (0.70), 419 (0.93), 716 (1.16), 740 (1.27), 788 (1.27). At W, which stands for 12.5% of the zone: 379 (0.37), 429 (0.33), 442 (1.00), 668 (1.24), 705 (1.51), 779 (1.36). Here q is in the reciprocal axes of the conventional cell.", "In DFT the crystal is stable at the wavevectors that were calculated, near the volume that zero-point motion gives it, and hasn't been tested elsewhere. It is stable throughout the zone in the learned potentials PET-OMAD, PET-MAD and PET-OMat, on structures that the potentials relaxed and DFT didn't. Left out are defects, melting and other changes of phase, and any anharmonicity beyond the modes' shift with strain."], "on_the_method": {"caveats": ["The wavevectors were chosen by the learned potentials PET-OMAD and PET-MAD, which give 3.0 and 2.9 × 10⁻⁶/K for the mean coefficient, on structures that the potentials relaxed and DFT didn't. In our tests such a set typically missed a denser one's mean coefficient by 1%, and one time in ten by 4%.", "For the middle third (570 cm⁻¹, 51% on P) those are 0.96 and 1.3, and for the highest (770 cm⁻¹, 82% on B) 1.23 and 1.0. In our test, a finer set of wavevectors typically moved such a parameter by under 0.1, but by up to 0.4, and a frequency by up to 6%."]}}, "run_times": {"this_calculation": ["The learned potential PET-OMAD, relaxation, and quasi-harmonic phonons in supercells (2-atom unit cell): 21 s on 4 vCPUs (AMD EPYC).", "The learned potential PET-MAD, relaxation, and quasi-harmonic phonons in supercells (2-atom unit cell): 30 s on 4 vCPUs (AMD EPYC).", "The learned potential PET-OMat, relaxation, and quasi-harmonic phonons in supercells (2-atom unit cell): 24 s on 4 vCPUs (AMD EPYC).", "r²SCAN single point, 26 runs: from 1 s (2 atoms, 10×10×10 k-mesh) to 20 s (8 atoms, 294 k-points) on 4 vCPUs (Intel Xeon), summing to 5.3 min.", "Together these used 26 vCPU-minutes."]}}